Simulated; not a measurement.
{"formula": "LuVO3", "space_group": "Pnma", "property": "vacancy", "of": {"defect": "O vacancy", "site": ["O", "8d", 0.1864, 0.5617, 0.6912], "charge": 0}, "method": {"name": "r²SCAN+U (U = 1 eV on V) supercell, relaxed in a fixed cell", "program": "dft"}, "notes": ["It is in a ferromagnetic supercell of 80 atoms that repeats every 10.4 Å.", "With a U, the energy of elemental O has a shift that is fitted to measured formation enthalpies.", "In the compound the chemical potential of O is at most its element's, and wherever it is lower, the vacancy costs less by as much.", "Only the neutral defect was calculated, though in a crystal with a gap a charged one may cost less.", "An element's sites are numbered in the order in which the structure lists them.", "The remaining notes are on the crystal's structure and ground state.", "In our tests on oxides, the gap in r²SCAN with a U missed measured ones by 0.5 eV on average, and was about as often too wide as too narrow.", "r²SCAN+U can choose the wrong magnetic order, or give one to a crystal that really has none."], "structure": {"cell": {"a": 5.634, "b": 7.479, "c": 5.195}, "sites": [["Lu", "4c", 0.0737, 0.25, 0.4784], ["V", "4a", 0, 0, 0], ["O", "4c", 0.4494, 0.25, 0.6252], ["O", "8d", 0.1864, 0.5617, 0.6912]], "relaxed_in": "r²SCAN+U (U = 1 eV on V)", "starting_structure": "a calculated one from the Materials Project"}, "values": {"formation_energy_with_its_atom_put_in_its_element_eV": 6.4, "element_as": "O₂'s fitted energy", "change_of_net_moment_muB": 2.0}, "ground_state": {"method": "r²SCAN+U", "program": "dft", "energy_above_hull_meV_per_atom": 0, "magnetic_order": "ferromagnetic"}, "notes_on_the_results": {"notes": ["Of the sites that DFT relaxed, the cheapest is O2.", "Relaxing moves the nearest atoms: 2 V by up to 0.10 Å inwards; 1 Lu by 0.10 Å outwards.", "The crystal's gap in r²SCAN+U is 1.03 eV, and the vacancy leaves 1.0 electrons in it, about 0.5 eV above the valence band. Further filled levels lie up to about 0.2 eV above the valence band.", "Taken as a simple anion's, the vacancy frees two electrons. A U can hold them on single atoms, so relaxations were started with them on chosen atoms, and with none chosen. In the lowest, they go partly to 1 V at 2.0 Å from the empty site. The moment within that atom's sphere is 2.0 μB, against 1.5 in the crystal. Of the three starts, one ended in that state. The start on 1 V at 2.0 Å and 1 V at 3.9 Å ended with them on no single atom with a U, 0.04 eV higher. The start with none chosen ended with them on no single atom with a U, 0.04 eV higher. Other placements may be lower.", "A learned potential (PET-OMat) gave DFT its first guesses, and found no other low minimum by pushing the atoms around this vacancy. Also relaxed: O1, 0.22 eV higher (its largest move is O's 0.10 Å and its highest filled level lies about 0.3 eV above the valence band)."]}, "run_times": {"this_property": ["The learned potential PET-OMat, relaxations of a supercell with a vacancy (79 atoms, 2 defect positions): 33 s on 16 vCPUs (Intel Xeon).", "r²SCAN+U relaxation in a fixed cell, 8 runs (8 k-points, spin-polarised): from 1.9 min (80 atoms, 4 steps) to 6.2 min (79 atoms, 5 steps) on 16 vCPUs (AMD EPYC), summing to 27 min.", "r²SCAN+U single point (20 atoms, 32 k-points, spin-polarised): 23 s on 4 vCPUs (AMD EPYC).", "r²SCAN+U single point, 2 runs (spin-polarised): 20 s (20 atoms, 108 k-points) and 4.5 min (79 atoms, 3×3×3 k-mesh) on 16 vCPUs (AMD EPYC).", "Together these used 8.6 vCPU-hours.", "Its runs, timed or not, include those on the perfect crystal, but not any shared ones behind its element's energy."]}}